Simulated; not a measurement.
{"formula": "EuP6N12H4", "space_group": "Fmm2", "property": "band gap and magnetic moments under pressure", "method": {"name": "r²SCAN, from cells of slightly less and more volume with the shape and atoms relaxed, at 0 K", "program": "dft", "known_error": "In our tests of r²SCAN on nine mostly stiff crystals without moments, the gap's dE/d ln V was on average 1.0 eV from the measured one and its dE/dP 7 meV per GPa, though a soft crystal's error per GPa can be many times that, and those tests say nothing of a magnet's slopes."}, "notes": ["The remaining notes are on the crystal's structure and ground state.", "r²SCAN can make the volume of a compound of divalent Eu 5% too small.", "r²SCAN puts europium's filled 4f states too high, so the real gap may be much wider than r²SCAN's.", "r²SCAN can choose the wrong magnetic order, or give one to a crystal that really has none."], "caution": "Some of these results are doubtful; see the notes after them.", "values": {"gap_slope_with_pressure_meV_per_GPa": null, "gap_slope_with_log_volume_eV": null, "least_direct_gap_slope_with_log_volume_eV": null, "log_moment_slope_with_log_volume": 0.01, "hydrostatic_bulk_modulus_GPa": 101}, "structure": {"cell": {"a": 8.69, "b": 22.871, "c": 4.94}, "sites": [["Eu", "4a", 0, 0, 0.0049], ["P", "8c", 0, 0.2143, 0.4459], ["P", "16e", 0.1634, 0.0973, 0.4945], ["N", "8c", 0, 0.0715, 0.5856], ["N", "8c", 0, 0.2283, 0.1267], ["N", "16e", 0.1483, 0.1711, 0.5212], ["N", "16e", 0.1985, 0.0774, 0.1877], ["H", "16e", 0.247, 0.1911, 0.0089]], "relaxed_in": "r²SCAN", "starting_structure": "a guess, made by putting other elements into another crystal's structure, and relaxing or resizing it with learned potentials"}, "ground_state": {"method": "r²SCAN", "program": "dft", "energy_above_hull_meV_per_atom": 0, "band_gap_eV": 0.95, "magnetic_order": "ferromagnetic", "kind_of_order_is_decided_in_this_method": false}, "notes_on_the_results": {"notes": ["With 2% less and more volume (steps of 0.02 in ln V), and the shape and atoms relaxed, in the same magnetic order, the pressure changes by +2.10 and −1.94 GPa, which is a bulk modulus of 101 GPa. Each 1% of volume changes a by 0.30%, b by 0.45% and c by 0.25%.", "The r²SCAN gap changes by −47 meV when squeezed and by +56 meV when stretched. Those make no single slope. The squeezed side alone gives a dE/d ln V of 2.35 eV and the stretched side 2.82, and neither counts as a result.", "The least direct gap changes by −44 meV when squeezed and by +53 meV when stretched. Those make no single slope. The squeezed side alone gives a dE/d ln V of 2.20 eV and the stretched side 2.64, and neither counts as a result.", "The integral of the spin density's size, which is 0.31 μB per atom, changes by −0.01% when squeezed and by +0.01% when stretched, so d ln m/d ln V is 0.01. The net moment doesn't change.", "The remaining notes are on the crystal's structure and ground state.", "The magnetic order is undecided, since the lowest states are too close to rank with confidence."]}, "run_times": {"this_property": ["r²SCAN relaxation in a fixed cell, 6 runs (23 atoms, 243 k-points, spin-polarised): from 37 s (1 step) to 2.5 min (7 steps) on 16 vCPUs (Intel Xeon), summing to 9.1 min.", "r²SCAN single point with band energies, 3 runs (23 atoms, 243 k-points, bands at 32 k-points, spin-polarised): 48 to 69 s each on 16 vCPUs (Intel Xeon), summing to 3.0 min.", "Together these used 3.2 vCPU-hours."]}}